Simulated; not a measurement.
{"formula": "Y2Rh2Ir3B4", "space_group": "Fmmm", "property": "orbital make-up of the electronic states", "method": {"name": "r²SCAN, with Löwdin's projections of the states", "program": "our DFT code", "known_error": "In our tests on 61 crystals, our DFT code and VASP agreed within 0.05 eV on a centre and 1 point on a share nine times in ten, but another choice of orbitals often changes a share by 10 to 60% of itself, and typically moves a centre by 0.1 eV, or by 0.3 for an early metal's d and 0.7 for a metal's p."}, "notes": ["Our DFT code projects the states on free atoms' orbitals, made orthogonal by Löwdin's method, and our own script averages over energy, so counts and shares are approximate.", "A shell's centre is the mean energy of the middle 80% of its filled states, over all its element's atoms, and its marks are the means around their 10% and 90% points. Its count includes its share of the bonds, so a formally empty shell has one too.", "Energies are from the Fermi level, and states are counted down to −12 eV, or −17 for Y 4d and B 2p. A shell may have gaps between its marks, so its centre is a mean and needn't be a level. Weight in a distant band can pull a mark far out, and the centre too.", "Densities of states are of both spins, and are converged to about 5%, except beside narrow peaks and in dips. Those at the Fermi level are averaged over about 0.1 eV, so beside a steep edge they take in its tail.", "The rest of the states lies in shells that aren't named, such as most elements' outer s, or in no orbital, as between the atoms. Most metals' empty p shells aren't projected on, so their neighbours' counts and shares take in part of that weight.", "The d shell of Y is wide enough to take in part of the neighbours' states, so its weight in the filled states and at the Fermi level can be too high.", "These states are calculated without spin–orbit coupling, which would split Ir 5d."], "structure": {"cell": {"a": 5.466, "b": 9.699, "c": 11.32}, "sites": [["Y", "8i", 0, 0, 0.3592], ["Rh", "8f", 0.25, 0.25, 0.25], ["Ir", "4a", 0, 0, 0], ["Ir", "8e", 0.25, 0.25, 0], ["B", "16m", 0, 0.1571, 0.1325]], "relaxed_in": "r²SCAN", "starting_structure": "a calculated one from the Open Quantum Materials Database"}, "values": {"filled_shells": {"Y 4d": {"electrons_per_atom": 1.9, "centre_eV": -3.42, "lower_mark_eV": -7.8, "upper_mark_eV": -0.7}, "Rh 4d": {"electrons_per_atom": 8.1, "centre_eV": -4.31, "lower_mark_eV": -7.0, "upper_mark_eV": -2.2}, "Ir 5d": {"electrons_per_atom": 7.8, "centre_eV": -4.06, "lower_mark_eV": -7.4, "upper_mark_eV": -1.7}, "B 2p": {"electrons_per_atom": 2.5, "centre_eV": -4.89, "lower_mark_eV": -7.5, "upper_mark_eV": -1.6}}, "states_at_the_fermi_level_per_eV_per_atom": 0.28, "mean_states_per_eV_per_atom_in_ranges_from_the_fermi_level": {"−1.5 to 0 eV": 0.26, "−0.3 to 0 eV": 0.19, "0 to 0.3 eV": 0.38, "0 to 1.5 eV": 0.53}, "shares_at_the_fermi_level_percent": {"Y 4d": 37, "Ir 5d": 20, "B 2p": 17, "Rh 4d": 13, "the rest": 13}, "states_at_the_fermi_level_per_eV_per_atom_of_its_element": {"Y 4d": 0.57, "Rh 4d": 0.2, "Ir 5d": 0.2, "B 2p": 0.13}}, "ground_state": {"method": "r²SCAN", "program": "our DFT code", "energy_above_hull_meV_per_atom": 51, "magnetic_order": "none"}, "notes_on_the_results": {"notes": ["Within 1.5 eV of the Fermi level the density of states, per eV and atom and averaged over about 0.1 eV, is highest (0.68) at +0.65 eV. Within 1.5 eV of the Fermi level it is lowest (0.11) at −0.60 eV.", "The remaining notes are on the crystal's structure and ground state.", "The crystal lies 51 meV per atom above another structure of this formula, one from OQMD in space group Fmmm too but with its atoms arranged differently."]}, "run_times": {"this_property": ["Our DFT code, r²SCAN single point with density of states (11 atoms, 8×8×8 k-mesh, 15×15×15 k-mesh for the density of states): 21 s on 16 vCPUs (AMD EPYC)."]}}